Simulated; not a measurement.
{"formula": "Mg3Al2Si3O12", "space_group": "Ia-3d", "property": "the optical frequencies, with the atoms that move in each", "method": {"name": "lattice dynamics at Γ, starting from the crystal as relaxed in r²SCAN0", "program": "our DFT code", "run_in": "r²SCAN0", "as_run": ["Our DFT code calculated the vibrations at Γ by perturbation theory in r²SCAN0, for the relaxed crystal. The force constants come from a coarser k-mesh than usual, and are corrected by the change that r²SCAN shows between the two."], "in_general": "The harmonic frequencies at the zone centre of the primitive cell are calculated in the ground state's own method and magnetic order, for a metal or an insulator. They leave out the longitudinal shift, anharmonicity and the rest of the zone, so they can't show that a crystal is stable. Against 15 or more crystals' measurements, r²SCAN's and HSE06's highest frequency was typically 2 or 3% off, more if soft. Our DFT code gives the force constants, or VASP the forces on displaced atoms, from which our own scripts take them. The scripts impose the crystal's symmetry and the acoustic sum rule, and find the modes."}, "notes": ["Our DFT code calculated the vibrations at Γ by perturbation theory in r²SCAN0, for the relaxed crystal. The force constants come from a coarser k-mesh than usual, and are corrected by the change that r²SCAN shows between the two."], "structure": {"cell": {"a": 11.379}, "sites": [["Mg", "24c", 0.125, 0, 0.25], ["Al", "16a", 0, 0, 0], ["Si", "24d", 0.375, 0, 0.25], ["O", "96h", 0.033, 0.5506, 0.3467]], "relaxed_in": "r²SCAN0", "starting_structure": "a measured one from the Crystallography Open Database"}, "values": {"lowest_optical_vibration_at_Γ_in_cm⁻¹": 122, "highest_vibration_at_Γ_without_the_longitudinal_shift_in_cm⁻¹": 1103}, "notes_on_the_results": {"notes": ["Optical vibrations at Γ in cm⁻¹, each with the element that has the largest share of its kinetic energy: 122 (×3, 80% Mg), 132 (×3, 73% Mg), 134 (×3, 93% Mg), 142 (74% O), 143 (×3, 58% O), 166 (×3, 91% Mg), 175 (×3, 65% Mg), 183 (×3, 77% O), 195 (×3, 79% Mg), 206 (×3, 58% O), 214 (×3, 48% Mg), 215 (×2, 58% O), 215 (×2, 43% Mg), 215 (×3, 63% O), 224 (×3, 60% O), 229 (×3, 48% O), 243 (57% Mg), 267 (×3, 45% O), 274 (×3, 82% O), 274 (×3, 82% Mg), 287 (×3, 85% O), 297 (×3, 42% O), 298 (×3, 63% O), 307 (×2, 74% Mg), 318 (68% O), 318 (×2, 98% O), 319 (84% Mg), 321 (55% O), 330 (×3, 64% O), 333 (×3, 86% Mg), 344 (×3, 43% Mg), 346 (×3, 57% O), 349 (×2, 57% O), 355 (×3, 62% O), 355 (×3, 74% O), 356 (×3, 82% O), 359 (×2, 66% O), 363 (×3, 72% O), 375 (100% O), 385 (×2, 78% O), 386 (54% O), 389 (×2, 85% O), 393 (×3, 88% O), 393 (×3, 60% O), 395 (×3, 78% O), 406 (86% O), 416 (×3, 65% O), 434 (×3, 45% Al), 445 (×2, 50% O), 458 (80% O), 467 (×3, 59% O), 469 (×3, 60% Al), 480 (66% O), 491 (×3, 91% O), 491 (×3, 87% O), 507 (×3, 89% O), 519 (×3, 74% O), 519 (×3, 76% O), 520 (×2, 52% O), 526 (×3, 73% O), 531 (70% Al), 540 (×2, 98% O), 548 (×3, 47% Al), 553 (×3, 44% O), 572 (×2, 80% O), 580 (100% O), 595 (×3, 86% O), 598 (×3, 46% O), 600 (63% O), 619 (×3, 91% O), 648 (×2, 74% O), 656 (×3, 69% O), 668 (×3, 80% O), 669 (×3, 63% O), 680 (×2, 61% O), 689 (×3, 61% O), 734 (68% O), 888 (×3, 63% O), 897 (×2, 100% O), 903 (×3, 58% O), 906 (×3, 60% O), 906 (×3, 79% O), 918 (×3, 94% O), 936 (×3, 62% O), 937 (×3, 59% O), 941 (98% O), 943 (×2, 91% O), 948 (×3, 65% O), 959 (100% O), 974 (×2, 56% O), 976 (×2, 54% O), 989 (×3, 70% O), 1008 (×3, 60% O), 1009 (×3, 68% O), 1066 (65% O), 1083 (58% O), 1103 (×3, 62% O). In a polar crystal these are the transverse frequencies.", "Each element's frequency in cm⁻¹, if one of its atoms moved in every primitive cell, all in step, with the other atoms held, as a root mean square over sites and directions: Mg 270, Al 476, Si 690 and O 601. The root mean square of all the frequencies at Γ, with the three acoustic ones as zero, is 567 cm⁻¹."]}, "run_times": {"this_calculation": ["Our DFT code, r²SCAN0 DFPT Γ-point phonons with their ground state (80 atoms, 2×2×2 k-mesh): 54 min on 32 vCPUs (Intel Xeon).", "Our DFT code, r²SCAN DFPT Γ-point phonons with their ground state, 2 runs (80 atoms): 37 s (2×2×2 k-mesh) and 2.0 min (3×3×3 k-mesh) on 16 vCPUs (AMD EPYC).", "Together these used 30 vCPU-hours."]}}